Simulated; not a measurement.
{"formula": "CaPd4Al3", "space_group": "R-3m", "property": "Bader charges", "method": {"name": "r²SCAN, with Bader's analysis of the density", "program": "our DFT code", "known_error": "In our tests on over 100 crystals, our DFT code's and VASP's mean charges of an element differed by 0.01 e in the median, and by about 0.3 e at most, in perchlorates, where our DFT code's match a calculation with all the electrons."}, "notes": ["Sites are numbered by element in the order of the structure's list, and are given only where an element's atoms differ by 0.05 e or more.", "A Bader charge is not an oxidation state: in a salt it's usually smaller, and in an alloy it also counts how the atoms share the space.", "Our own script averages the atoms' charges, and gives any maximum of the density on a bond between two like atoms of a non-metal or metalloid to those atoms.", "Electrons between the atoms, as in an electride, count as an atom's unless the density has a maximum there."], "values": {"mean_charges_e": {"Ca": 1.42, "Pd": -1.65, "Al": 1.73}, "charges_of_unlike_sites_e": {"Pd1": -1.43, "Pd2": -1.88, "Al1": 1.95, "Al2": 1.62}, "mean_basin_volumes_Å3": {"Ca": 13.7, "Pd": 24.5, "Al": 7.9}}, "structure": {"cell": {"a": 4.313, "c": 25.147}, "sites": [["Ca", "3a", 0, 0, 0], ["Pd", "6c", 0, 0, 0.1329], ["Pd", "6c", 0, 0, 0.4035], ["Al", "3b", 0, 0, 0.5], ["Al", "6c", 0, 0, 0.2393]], "relaxed_in": "r²SCAN", "starting_structure": "a calculated one from the Alexandria database"}, "ground_state": {"method": "r²SCAN", "program": "our DFT code", "energy_above_hull_meV_per_atom": 61, "magnetic_order": "none"}, "run_times": {"this_property": ["Our DFT code, r²SCAN single point with Bader charges (8 atoms, 722 k-points): 18 s on 4 vCPUs (AMD EPYC)."]}}